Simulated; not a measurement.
{"formula": "Ti5Ru6Ga", "space_group": "Immm", "property": "Bader charges", "method": {"name": "r²SCAN, with Bader's analysis of the density", "program": "our DFT code", "known_error": "In our tests on over 100 crystals, our DFT code's and VASP's mean charges of an element differed by 0.01 e in the median, and by about 0.3 e at most, in perchlorates, where our DFT code's match a calculation with all the electrons."}, "notes": ["Sites are numbered by element in the order of the structure's list, and are given only where an element's atoms differ by 0.05 e or more.", "A Bader charge is not an oxidation state: in a salt it's usually smaller, and in an alloy it also counts how the atoms share the space.", "Our own script averages the atoms' charges, and gives any maximum of the density on a bond between two like atoms of a non-metal or metalloid to those atoms.", "Electrons between the atoms, as in an electride, count as an atom's unless the density has a maximum there."], "structure": {"cell": {"a": 4.316, "b": 6.12, "c": 12.939}, "sites": [["Ti", "2a", 0, 0, 0], ["Ti", "4i", 0, 0, 0.3393], ["Ti", "4j", 0.5, 0, 0.1684], ["Ru", "4h", 0, 0.2551, 0.5], ["Ru", "8l", 0, 0.248, 0.1683], ["Ga", "2d", 0.5, 0, 0.5]], "relaxed_in": "r²SCAN", "starting_structure": "a calculated one from the Alexandria database"}, "values": {"mean_charges_e": {"Ti": 1.46, "Ru": -1.26, "Ga": 0.27}, "charges_of_unlike_sites_e": {"Ru1": -1.21, "Ru2": -1.28}, "mean_basin_volumes_Å3": {"Ti": 9.0, "Ru": 18.9, "Ga": 12.3}}, "ground_state": {"method": "r²SCAN", "program": "our DFT code", "energy_above_hull_meV_per_atom": 0, "magnetic_order": "none"}, "run_times": {"this_property": ["Our DFT code, r²SCAN single point with Bader charges (12 atoms, 540 k-points): 13 s on 16 vCPUs (AMD EPYC)."]}}